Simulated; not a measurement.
{"formula": "MnCrO3", "space_group": "P-1", "property": "electronic permittivity and Born charges", "method": {"name": "HSE06 perturbation theory, with the ions held, on the structure from r²SCAN+U (U = 1.7 eV on Mn and 1 eV on Cr), in its magnetic order", "program": "dft", "known_error": "In our tests of HSE06 on 15 magnetic insulators, beside four in which it gave no value or didn't finish, the electronic permittivity was typically 6% from the measured one, and no crystal's mean error was much over 10%, except in two compounds of Eu, whose values were 20 and 51% too high."}, "notes": ["The indices and the reflectance, at normal incidence, hold well below the gap and above the vibrations, and the polarisability is by Clausius and Mossotti's relation. A single permittivity is a mean over directions, and the single index and the reflectance follow from the mean electronic permittivity. The principal indices are listed lowest first, and the birefringence is their spread.", "Tensors have x along a and y in the plane of a and b, and a Born tensor is that of the atom at its site's listed position, with a row for each direction of the field. An element's sites are numbered in the structure's order.", "The structure's stability wasn't tested in HSE06.", "The remaining notes are on the crystal's structure and ground state.", "In our tests on oxides, the gap in r²SCAN with a U missed measured ones by 0.5 eV on average, and was about as often too wide as too narrow.", "r²SCAN+U can choose the wrong magnetic order, or give one to a crystal that really has none.", "With a U, an order of the d orbitals can distort a crystal far more than it really does."], "caution": "Some of these results are doubtful; see the notes after them.", "values": {"electronic_permittivity": 5.58, "refractive_index": 2.36, "principal_refractive_indices": [2.185, 2.434, 2.458], "birefringence": 0.273, "reflectance_below_the_gap": 0.164, "electronic_polarisability_Å3_per_formula_unit": 7.23, "electronic_permittivity_tensor": [[5.81, 0.36, -0.23], [0.36, 5.12, 0.38], [-0.23, 0.38, 5.81]], "born_charges_e": [{"site": "Mn", "mean": 3.45, "tensor": [[3.67, 0.55, -0.22], [0.21, 3.07, 0.03], [-0.35, 0.27, 3.61]]}, {"site": "Cr", "mean": 3.22, "tensor": [[3.15, -0.29, -0.04], [0.25, 3.26, 0.15], [0.19, -0.18, 3.25]]}, {"site": "O1", "mean": -2.16, "tensor": [[-2.49, -0.11, -0.03], [-0.1, -1.87, -0.65], [-0.14, -0.69, -2.13]]}, {"site": "O2", "mean": -2.22, "tensor": [[-2.06, -0.29, -0.74], [-0.42, -2.17, 0.18], [-0.95, 0.26, -2.44]]}, {"site": "O3", "mean": -2.28, "tensor": [[-2.27, 0.15, 1.02], [0.06, -2.28, 0.29], [1.25, 0.35, -2.29]]}]}, "structure": {"cell": {"a": 4.888, "b": 5.025, "c": 5.281, "alpha": 63.41, "beta": 89.2, "gamma": 62.83}, "sites": [["Mn", "2i", 0.1437, 0.2141, 0.4435], ["Cr", "2i", 0.3473, 0.8063, 0.037], ["O", "2i", 0.0512, 0.0017, 0.2532], ["O", "2i", 0.2695, 0.282, 0.7515], ["O", "2i", 0.4193, 0.3362, 0.2302]], "relaxed_in": "r²SCAN+U (U = 1.7 eV on Mn and 1 eV on Cr)", "starting_structure": "a calculated one from the Open Quantum Materials Database"}, "ground_state": {"method": "r²SCAN+U", "program": "dft", "energy_above_hull_meV_per_atom": 41, "magnetic_order": "antiferromagnetic", "kind_of_order_is_decided_in_this_method": false}, "notes_on_the_results": {"notes": ["Where the gap without exact exchange is narrow or closed, as it is here, HSE06's electronic permittivity can be far off.", "The remaining notes are on the crystal's structure and ground state.", "The crystal's relaxation began in space group R-3 with 10 atoms in the primitive cell, and didn't keep that symmetry.", "The magnetic order is undecided, since the states that were compared may fill their orbitals differently.", "Against the structure on which the magnetic orders were first compared, the lowest one's relaxation strains the crystal by up to 6.0% and shifts atoms by up to 0.13 Å."]}, "run_times": {"this_property": ["HSE06 single point (10 atoms, 80 k-points, spin-polarised): 4.9 min on 16 vCPUs (Intel Xeon).", "HSE06 DFPT permittivity and Born charges with their ground state (10 atoms, 80 k-points, further k-points of its own for the field's response, spin-polarised): 8.6 min on 16 vCPUs (Intel Xeon).", "Together these used 3.6 vCPU-hours."]}}